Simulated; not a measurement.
{"formula": "Zr6InAl", "space_group": "P4/mmm", "property": "plasma frequency and Fermi velocity", "method": {"name": "r²SCAN", "program": "The DFT code and BoltzTraP2 26.3.1", "known_error": "In our tests on 28 metals, its plasma frequencies missed the measured ones by 13% in the median and were mostly too high, most of all in the magnets Fe and FeSn, at 1.7 and 2.6 times the measured."}, "notes": ["BoltzTraP2 interpolated the bands from 726 irreducible k-points. The sums over the Fermi surface are at 300 K, without spin–orbit coupling. The plasma frequency is Drude's, unscreened. All electrons are taken to have one mean free path λ, which isn't calculated. Correlations that make electrons heavier are left out."], "values": {"plasma_frequency_eV": 3.34, "rms_fermi_velocity_1e5_m_per_s": 3.71, "resistivity_times_mean_free_path_1e-16_ohm_m2": 16.8, "lowest_plasma_frequency_eV": 3.25, "highest_plasma_frequency_eV": 3.39, "resistivity_times_mean_free_path_along_best_axis_1e-16_ohm_m2": 16.4, "resistivity_times_mean_free_path_along_worst_axis_1e-16_ohm_m2": 17.6}, "structure": {"cell": {"a": 4.421, "c": 8.847}, "sites": [["Zr", "1a", 0, 0, 0], ["Zr", "1b", 0, 0, 0.5], ["Zr", "4i", 0, 0.5, 0.2565], ["In", "1c", 0.5, 0.5, 0], ["Al", "1d", 0.5, 0.5, 0.5]], "relaxed_in": "r²SCAN", "starting_structure": "a calculated one from the Alexandria database"}, "ground_state": {"method": "r²SCAN", "program": "dft", "energy_above_hull_meV_per_atom": 0, "magnetic_order": "none"}, "notes_on_the_results": {"notes": ["The plasma frequency is 3.39 eV in the ab plane and 3.25 along c, with a root mean square of 3.34. On their own k-mesh, these sums have 0.67 states per eV and atom at the Fermi level.", "The resistivity times λ is 16.4 × 10⁻¹⁶ Ω m² in the ab plane and 17.6 along c, with a harmonic mean of 16.8."]}, "run_times": {"this_property": ["r²SCAN single point with band energies, 2 runs (8 atoms, 294 k-points): 11 s (bands at 56 k-points) and 13 s (bands at 126 k-points) on 4 vCPUs (AMD EPYC).", "r²SCAN single point with band energies, 5 runs (8 atoms, 294 k-points): from 9 s (bands at 288 k-points) to 13 s (bands at 726 k-points) on 16 vCPUs (AMD EPYC), summing to 55 s.", "BoltzTraP2, band interpolation and Boltzmann transport, 4 runs (8 atoms): from 3 s (7 bands, 56 irreducible k-points) to 7 s (8 bands, 726 irreducible k-points) on 4 vCPUs (AMD EPYC), summing to 19 s.", "Together these used 18 vCPU-minutes."]}}